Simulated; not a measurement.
{"formula": "NaH2PO4·2H2O", "space_group": "P2_12_12_1", "property": "lattice thermal conductivity", "of": {"temperature_K": 600}, "method": {"name": "the phonons' Boltzmann equation with three-phonon, four-phonon and isotope scattering, and wave-like tunnelling between branches, on forces from r²SCAN", "program": "The DFT code, phono3py 4.13 and FourPhonon 1.3, with our own scripts for the force constants", "known_error": "In our tests near 300 K, some in PBEsol, crystals that were too anharmonic for this method or had imaginary modes came out at 0.3 to 4 times the measured value."}, "notes": ["An element's sites are numbered in the order in which the structure lists them.", "Wavevectors q are in the reciprocal axes of the conventional cell.", "The remaining notes are on the crystal's structure and ground state.", "The gap in r²SCAN is typically 20 to 30% too narrow, by our tests."], "caution": "Some of these results are doubtful; see the notes after them.", "values": {"conductivity_W_per_m_K": null}, "structure": {"cell": {"a": 6.548, "b": 7.183, "c": 11.259}, "sites": [["Na", "4a", 0.2175, 0.1091, 0.4216], ["H", "4a", 0.0143, 0.4347, 0.3766], ["H", "4a", 0.0159, 0.0959, 0.6518], ["H", "4a", 0.0936, 0.4713, 0.5039], ["H", "4a", 0.1244, 0.6495, 0.2556], ["H", "4a", 0.1427, 0.4709, 0.1802], ["H", "4a", 0.2252, 0.2654, 0.9669], ["P", "4a", 0.0419, 0.7839, 0.6517], ["O", "4a", 0.0236, 0.3785, 0.4554], ["O", "4a", 0.0452, 0.5453, 0.2264], ["O", "4a", 0.0528, 0.7741, 0.7847], ["O", "4a", 0.0687, 0.9872, 0.6022], ["O", "4a", 0.1823, 0.2204, 0.8846], ["O", "4a", 0.1977, 0.6653, 0.5861]], "relaxed_in": "r²SCAN", "starting_structure": "a measured one from the Crystallography Open Database"}, "ground_state": {"method": "r²SCAN", "program": "dft", "energy_above_hull_meV_per_atom": 0, "magnetic_order": "none"}, "notes_on_the_results": {"notes": ["The conductivity isn't settled, since the calculation gives its phonons a mean width of 36.8% of their frequencies, counting none as over 100%, which is too wide for the method, whose limit is 8%. That width may be the method's error, since the crystal has stiff bonds, with phonons up to 3719 cm⁻¹, and where such bonds swing, as in a molecular ion, this method can overstate four-phonon scattering. Without four-phonon scattering, whose calculated rates are unsure once they are so high, the mean width would be 6.1%. The fitted force constants give no imaginary phonon.", "The solution itself came to 2.08 W/(m K), as a mean over directions. That and the figures below may be far off, and count as no values. In our tests, crystals that were too anharmonic mostly came out at 0.4 to 0.9 times their measured conductivities, but CuI at 4 times. The force constants were fitted to the forces in 70 randomly displaced supercells, with Born charges found by perturbation theory with r²SCAN.", "By direction, the solution came to 1.56 W/(m K) along a, 2.27 along b and 2.40 along c.", "The heat capacity is 3.09 MJ/(m³ K). In displacements as large as classical thermal motion's, the cubic forces are 24% of the harmonic ones. The strongest bonds set that figure, which says little of a loosely held atom. Over all the modes, most of which carry little heat, the phonons' widths are on average 36.8% of their frequencies, and would be 6.1% without four-phonon scattering. Four-phonon collisions make 42% of the scattering of those that carry the heat.", "Half of the heat is carried by phonons below 43 cm⁻¹, and nine tenths below 141, in a spectrum that reaches 3719 and whose widest gap runs from 1688 to 2629. Half is carried by free paths of over 3.0 nm, in modes that hold 0.40% of the heat capacity. Half is carried by phonons that are faster than 2.2 km/s, and half by those that live longer than 1.4 ps. These medians follow whichever modes still carry the heat, so more scattering can raise them.", "By frequency, in steps of 50 cm⁻¹ from zero, the shares of the heat are 65, 22, 4, 2, 2 and 1%, with 5% above 300. By branch, counted from the lowest at each wavevector, the first 6 carry 31, 27, 18, 3, 4 and 0%, and the other 162 together 16%.", "These are the 8 modes with the largest shares of the heat on this mesh of 75 wavevectors, each with its number of equivalent wavevectors, its frequency, speed and lifetime, and their joint share: branch 3 at q = (0, 1/5, 0), ×2, 44 cm⁻¹, 4.2 km/s, 1.9 ps, 6.1%; branch 2 at q = (0, 1/5, 0), ×2, 28 cm⁻¹, 2.8 km/s, 3.7 ps, 5.4%; branch 3 at q = (1/5, 0, 0), ×2, 38 cm⁻¹, 3.5 km/s, 2.1 ps, 5.2%; branch 1 at q = (0, 1/5, 0), ×2, 22 cm⁻¹, 2.3 km/s, 4.0 ps, 4.0%; branch 2 at q = (1/5, 1/5, 0), ×4, 43 cm⁻¹, 2.9 km/s, 1.4 ps, 3.9%; branch 1 at q = (1/5, 1/5, 0), ×4, 31 cm⁻¹, 2.1 km/s, 2.6 ps, 3.8%; branch 1 at q = (1/5, 0, 0), ×2, 23 cm⁻¹, 2.1 km/s, 4.1 ps, 3.7%; branch 2 at q = (1/5, 0, 0), ×2, 33 cm⁻¹, 3.0 km/s, 1.9 ps, 3.7%. The modes nearest Γ also stand for the longer waves that the mesh misses, so their shares, and those of the lowest frequencies, depend on the mesh. The four-phonon rates are sampled at random, so the lifetime and share of a mode that is scattered mostly that way can be far off.", "It would be 10% higher without four-phonon scattering, the same with one isotope of each element, and the same by relaxation times, which treat every collision as resisting the flow. Tunnelling between modes gives 91% of it, or 1.9 W/(m K), which is left out of the shares of the heat above. Our own correction for the longest sound waves, which phono3py's mesh samples poorly, gives 2% of the conductivity. In grains of 100 nm, whose walls scatter every phonon, it is 2.07 W/(m K), or 100% as much. That includes 1.9 W/(m K) of tunnelling, which was calculated again with the walls' scattering added to the modes' widths. Of the heat in those grains, tunnelling aside, half is carried below 43 cm⁻¹ and nine tenths below 154, and the lowest three branches carry 75%. With tunnelling, the conductivity within such a grain is 1.55 W/(m K) along a, 2.26 along b and 2.39 along c. Tunnelling isn't calculated again for the mean values without four-phonon scattering and with one isotope of each element, but is held at 1.9 W/(m K).", "By the fitted force constants, the lowest optical mode at Γ is 63 cm⁻¹, with 73% of its kinetic energy on O (18% on O4 and 17% on O6) and 18% on P; and the lowest mode of the waves that double the cell, at q = (0, 0, 1/2), is 43 cm⁻¹, with 64% of its kinetic energy on O (13% on O4 and 12% on O5), 20% on P and 12% on Na. A mode can be low because its atoms are heavy, so these shares needn't show which atom is held most loosely.", "At 600 K its phonons are strongly damped. Heat then also shifts their frequencies, which is left out, and can change the value by a third or more. The widths and the four-phonon share may be too high, and the conductivity too low, since the crystal has stiff bonds, with phonons up to 3719 cm⁻¹, and where such bonds swing, as in a molecular ion, this method can overstate four-phonon scattering. Hydrogen's zero-point motion is large, and its effect on the force constants is left out. In our test, r²SCAN gave LiH 1.5 times its measured conductivity, and NaH 3 times a pressed pellet's.", "A separate calculation of its harmonic spectrum, by frozen waves, found no imaginary mode at its own wavevectors."]}, "run_times": {"this_property": ["Drawing of randomly displaced supercells: 11 s on 4 vCPUs (Intel Xeon).", "r²SCAN single point, 74 runs: from 7 s (168 atoms, 2 k-points) to 42 s (280 atoms, 6 k-points) on 16 vCPUs, summing to 20 min.", "r²SCAN DFPT permittivity and Born charges with their ground state (56 atoms, 18 k-points, further k-points of its own for the field's response): 24 s on 16 vCPUs (AMD EPYC).", "phono3py and FourPhonon, phonon Boltzmann transport with three-phonon scattering and randomly sampled four-phonon processes, after a fit of force constants to given forces (56 atoms, 75 three-phonon q-points): 19 min on 32 vCPUs (AMD EPYC).", "Together these used 16 vCPU-hours."]}}